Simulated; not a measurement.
{"material": "amorphous B₀.₉Si₀.₁O₁.₅₅ on GaN", "family": "amorphous insulators on GaN and silicon carbide", "design": {"channel": "GaN", "host": "B", "guest": "Si", "share": 0.1, "nitrogen": 0}, "what": "one periodic stack of amorphous B₀.₉Si₀.₁O₁.₅₅ and GaN(0001), with two interfaces", "formula": "Ga120B48H18N120O91Si5", "method": "Quenched from the melt with the learned potential PET-MAD, and partly relaxed in r²SCAN with the channel's inner planes held. The barriers use this stack's line-up, HSE06 edges for the channel, and dielectric-dependent PBE0 edges for the vibrating glass. The channel is two mirrored halves, whose backs are capped with hydrogen and face each other across a gap.", "check_against_measurements": {"summary": "Barriers for holes were compared with 18 photoemission values from three groups, mostly of simple oxides on GaN. A change of insulator within one group's values was 0.63 eV off, against 1.03 eV for predicting no change, but among the metal oxides alone it was hardly better than predicting no change. Barriers for electrons failed the same check (1.6 eV off, no better than no change), and oxynitrides, the interface's own dipole and the other properties are unchecked.", "properties": {"barrier for holes": {"bar": "missed, with an error in a change of 0.63 eV, where 0.5 was allowed and predicting no change gives 1.03", "least_change_taken_as_resolved": "0.65 eV"}}, "failed": {"barrier for electrons": "an error in a change of 1.63 eV, against a bar of 0.50 and 1.60 for predicting no change"}}, "known_limit": "Against 12 measured cases on GaN and SiC, ten of this method's conduction edges were within about 0.8 eV, as often high as low. MgO's was about 3 eV too low, and that of an oxide of Al and Ti 1.5 eV too high. So a change in the barrier for electrons between insulators was no better than predicting none.", "caveats": ["By our own rule, a cell is partly crystallised if its cations' strongest Bragg peak is over half a perfect crystal's. Glassy ones have 0.15 to 0.4 of it, and some lie between.", "The hybrid's gaps of these glasses can miss those of real films by about 2 eV either way. Silica's is 9.9 eV against a measured 8.9 (Afanas'ev and Stesmans, 2000), and MgO's barriers on GaN are 2.3 eV for holes and 0.1 for electrons, against a measured 1.2 and 2.8 (Supardan and colleagues, 2019)."], "quench_ps": 13.8, "partly_crystallised": false, "strongest_bragg_peak_of_the_cations": 0.134, "barriers_ev": {"electrons": 4.518, "holes": 2.98}, "r2scan_gap_at_one_k_point_ev": 2.27, "largest_force_left_ev_angstrom": 0.227, "structure_from_learned_potential": {"lattice_angstrom": [[9.567, 5.524, 0.0], [-9.567, 5.524, 0.0], [0.0, 0.0, 48.365]], "sites_fractional": [["Ga", 0.9863, 0.4889, 0.5803], ["Ga", 0.1674, 0.8423, 0.5811], ["Ga", 0.0007, 0.0017, 0.58], ["Ga", 0.1661, 0.3404, 0.5811], ["Ga", 0.3345, 0.6678, 0.5765], ["Ga", 0.3333, 0.1644, 0.5754], ["Ga", 0.4926, 0.4896, 0.5795], ["Ga", 0.6692, 0.8318, 0.5784], ["Ga", 0.4954, 0.9948, 0.5803], ["Ga", 0.6636, 0.3319, 0.5819], ["Ga", 0.8293, 0.6686, 0.5791], ["Ga", 0.8227, 0.1532, 0.5829], ["N", 0.1599, 0.6656, 0.569], ["N", 0.3336, 0.9976, 0.5651], ["N", 0.1672, 0.1721, 0.5673], ["N", 0.3324, 0.5002, 0.5659], ["N", 0.5033, 0.833, 0.5661], ["N", 0.4999, 0.3304, 0.5645], ["N", 0.6576, 0.6603, 0.5667], ["N", 0.8329, 0.997, 0.5661], ["N", 0.6629, 0.1641, 0.5685], ["N", 0.8263, 0.5003, 0.5668], ["N", 0.9987, 0.8343, 0.5667], ["N", 0.991, 0.3229, 0.5676], ["Ga", 0.1644, 0.6666, 0.5271], ["Ga", 0.3337, 0.9991, 0.5256], ["Ga", 0.1661, 0.1679, 0.5265], ["Ga", 0.3334, 0.499, 0.5259], ["Ga", 0.5013, 0.8341, 0.5259], ["Ga", 0.5012, 0.3336, 0.5255], ["Ga", 0.6651, 0.6655, 0.5263], ["Ga", 0.8336, 0.0006, 0.5263], ["Ga", 0.6667, 0.167, 0.5275], ["Ga", 0.8316, 0.4995, 0.5267], ["Ga", 0.0, 0.8338, 0.5265], ["Ga", 0.9983, 0.3309, 0.5272], ["N", 0.0, 0.5, 0.5132], ["N", 0.1667, 0.8333, 0.5132], ["N", 0.0, 0.0, 0.5132], ["N", 0.1667, 0.3333, 0.5132], ["N", 0.3333, 0.6667, 0.5132], ["N", 0.3333, 0.1667, 0.5132], ["N", 0.5, 0.5, 0.5132], ["N", 0.6667, 0.8333, 0.5132], ["N", 0.5, 0.0, 0.5132], ["N", 0.6667, 0.3333, 0.5132], ["N", 0.8333, 0.6667, 0.5132], ["N", 0.8333, 0.1667, 0.5132], ["Ga", 0.0, 0.5, 0.4727], ["Ga", 0.1667, 0.8333, 0.4727], ["Ga", 0.0, 0.0, 0.4727], ["Ga", 0.1667, 0.3333, 0.4727], ["Ga", 0.3333, 0.6667, 0.4727], ["Ga", 0.3333, 0.1667, 0.4727], ["Ga", 0.5, 0.5, 0.4727], ["Ga", 0.6667, 0.8333, 0.4727], ["Ga", 0.5, 0.0, 0.4727], ["Ga", 0.6667, 0.3333, 0.4727], ["Ga", 0.8333, 0.6667, 0.4727], ["Ga", 0.8333, 0.1667, 0.4727], ["N", 0.1667, 0.6667, 0.4595], ["N", 0.3333, 1.0, 0.4595], ["N", 0.1667, 0.1667, 0.4595], ["N", 0.3333, 0.5, 0.4595], ["N", 0.5, 0.8333, 0.4595], ["N", 0.5, 0.3333, 0.4595], ["N", 0.6667, 0.6667, 0.4595], ["N", 0.8333, 1.0, 0.4595], ["N", 0.6667, 0.1667, 0.4595], ["N", 0.8333, 0.5, 0.4595], ["N", 0.0, 0.8333, 0.4595], ["N", 1.0, 0.3333, 0.4595], ["Ga", 0.1667, 0.6667, 0.419], ["Ga", 0.3333, 1.0, 0.419], ["Ga", 0.1667, 0.1667, 0.419], ["Ga", 0.3333, 0.5, 0.419], ["Ga", 0.5, 0.8333, 0.419], ["Ga", 0.5, 0.3333, 0.419], ["Ga", 0.6667, 0.6667, 0.419], ["Ga", 0.8333, 1.0, 0.419], ["Ga", 0.6667, 0.1667, 0.419], ["Ga", 0.8333, 0.5, 0.419], ["Ga", 0.0, 0.8333, 0.419], ["Ga", 1.0, 0.3333, 0.419], ["N", 0.0, 0.5, 0.4058], ["N", 0.1667, 0.8333, 0.4058], ["N", 0.0, 0.0, 0.4058], ["N", 0.1667, 0.3333, 0.4058], ["N", 0.3333, 0.6667, 0.4058], ["N", 0.3333, 0.1667, 0.4058], ["N", 0.5, 0.5, 0.4058], ["N", 0.6667, 0.8333, 0.4058], ["N", 0.5, 0.0, 0.4058], ["N", 0.6667, 0.3333, 0.4058], ["N", 0.8333, 0.6667, 0.4058], ["N", 0.8333, 0.1667, 0.4058], ["Ga", 0.0, 0.5, 0.3653], ["Ga", 0.1667, 0.8333, 0.3653], ["Ga", 0.0, 0.0, 0.3653], ["Ga", 0.1667, 0.3333, 0.3653], ["Ga", 0.3333, 0.6667, 0.3653], ["Ga", 0.3333, 0.1667, 0.3653], ["Ga", 0.5, 0.5, 0.3653], ["Ga", 0.6667, 0.8333, 0.3653], ["Ga", 0.5, 0.0, 0.3653], ["Ga", 0.6667, 0.3333, 0.3653], ["Ga", 0.8333, 0.6667, 0.3653], ["Ga", 0.8333, 0.1667, 0.3653], ["N", 0.1667, 0.6667, 0.3521], ["N", 0.3333, 1.0, 0.3521], ["N", 0.1667, 0.1667, 0.3521], ["N", 0.3333, 0.5, 0.3521], ["N", 0.5, 0.8333, 0.3521], ["N", 0.5, 0.3333, 0.3521], ["N", 0.6667, 0.6667, 0.3521], ["N", 0.8333, 1.0, 0.3521], ["N", 0.6667, 0.1667, 0.3521], ["N", 0.8333, 0.5, 0.3521], ["N", 0.0, 0.8333, 0.3521], ["N", 1.0, 0.3333, 0.3521], ["H", 0.3333, 1.0, 0.331], ["H", 0.1667, 0.1667, 0.331], ["H", 0.3333, 0.5, 0.331], ["H", 0.5, 0.8333, 0.331], ["H", 0.6667, 0.6667, 0.331], ["H", 0.6667, 0.1667, 0.331], ["H", 0.8333, 0.5, 0.331], ["H", 0.0, 0.8333, 0.331], ["H", 1.0, 0.3333, 0.331], ["Ga", 0.0056, 0.4995, 0.9995], ["Ga", 0.162, 0.8303, 0.0004], ["Ga", 0.002, 0.0024, 0.0019], ["Ga", 0.1629, 0.3293, 0.9997], ["Ga", 0.3329, 0.6686, 0.0011], ["Ga", 0.3341, 0.1635, 0.0012], ["Ga", 0.4974, 0.494, 0.9998], ["Ga", 0.6768, 0.836, 0.9998], ["Ga", 0.4992, 0.0024, 0.0017], ["Ga", 0.6705, 0.3351, 0.0005], ["Ga", 0.8317, 0.6667, 0.9997], ["Ga", 0.8261, 0.1618, 0.0021], ["N", 0.1641, 0.6656, 0.0141], ["N", 0.3292, 0.9928, 0.0139], ["N", 0.1704, 0.1687, 0.0137], ["N", 0.3311, 0.4984, 0.0123], ["N", 0.5064, 0.8357, 0.0114], ["N", 0.5022, 0.3308, 0.0138], ["N", 0.6625, 0.6638, 0.0131], ["N", 0.8341, 0.0004, 0.0147], ["N", 0.6626, 0.1662, 0.0159], ["N", 0.8395, 0.5032, 0.012], ["N", 0.997, 0.8324, 0.0136], ["N", 0.9954, 0.3304, 0.0131], ["Ga", 0.1657, 0.6665, 0.054], ["Ga", 0.3327, 0.9988, 0.054], ["Ga", 0.1675, 0.1673, 0.0539], ["Ga", 0.3332, 0.4994, 0.0532], ["Ga", 0.5017, 0.8342, 0.0532], ["Ga", 0.5008, 0.3329, 0.0538], ["Ga", 0.666, 0.6662, 0.0534], ["Ga", 0.8331, 0.9999, 0.0544], ["Ga", 0.6662, 0.167, 0.0548], ["Ga", 0.8345, 0.5005, 0.0531], ["Ga", 0.9996, 0.8329, 0.0538], ["Ga", 0.9993, 0.3332, 0.0536], ["N", 0.0, 0.5, 0.0669], ["N", 0.1667, 0.8333, 0.0669], ["N", 0.0, 0.0, 0.0669], ["N", 0.1667, 0.3333, 0.0669], ["N", 0.3333, 0.6667, 0.0669], ["N", 0.3333, 0.1667, 0.0669], ["N", 0.5, 0.5, 0.0669], ["N", 0.6667, 0.8333, 0.0669], ["N", 0.5, 0.0, 0.0669], ["N", 0.6667, 0.3333, 0.0669], ["N", 0.8333, 0.6667, 0.0669], ["N", 0.8333, 0.1667, 0.0669], ["Ga", 0.0, 0.5, 0.1074], ["Ga", 0.1667, 0.8333, 0.1074], ["Ga", 0.0, 0.0, 0.1074], ["Ga", 0.1667, 0.3333, 0.1074], ["Ga", 0.3333, 0.6667, 0.1074], ["Ga", 0.3333, 0.1667, 0.1074], ["Ga", 0.5, 0.5, 0.1074], ["Ga", 0.6667, 0.8333, 0.1074], ["Ga", 0.5, 0.0, 0.1074], ["Ga", 0.6667, 0.3333, 0.1074], ["Ga", 0.8333, 0.6667, 0.1074], ["Ga", 0.8333, 0.1667, 0.1074], ["N", 0.1667, 0.6667, 0.1206], ["N", 0.3333, 1.0, 0.1206], ["N", 0.1667, 0.1667, 0.1206], ["N", 0.3333, 0.5, 0.1206], ["N", 0.5, 0.8333, 0.1206], ["N", 0.5, 0.3333, 0.1206], ["N", 0.6667, 0.6667, 0.1206], ["N", 0.8333, 1.0, 0.1206], ["N", 0.6667, 0.1667, 0.1206], ["N", 0.8333, 0.5, 0.1206], ["N", 0.0, 0.8333, 0.1206], ["N", 1.0, 0.3333, 0.1206], ["Ga", 0.1667, 0.6667, 0.1611], ["Ga", 0.3333, 1.0, 0.1611], ["Ga", 0.1667, 0.1667, 0.1611], ["Ga", 0.3333, 0.5, 0.1611], ["Ga", 0.5, 0.8333, 0.1611], ["Ga", 0.5, 0.3333, 0.1611], ["Ga", 0.6667, 0.6667, 0.1611], ["Ga", 0.8333, 1.0, 0.1611], ["Ga", 0.6667, 0.1667, 0.1611], ["Ga", 0.8333, 0.5, 0.1611], ["Ga", 0.0, 0.8333, 0.1611], ["Ga", 1.0, 0.3333, 0.1611], ["N", 0.0, 0.5, 0.1743], ["N", 0.1667, 0.8333, 0.1743], ["N", 0.0, 0.0, 0.1743], ["N", 0.1667, 0.3333, 0.1743], ["N", 0.3333, 0.6667, 0.1743], ["N", 0.3333, 0.1667, 0.1743], ["N", 0.5, 0.5, 0.1743], ["N", 0.6667, 0.8333, 0.1743], ["N", 0.5, 0.0, 0.1743], ["N", 0.6667, 0.3333, 0.1743], ["N", 0.8333, 0.6667, 0.1743], ["N", 0.8333, 0.1667, 0.1743], ["Ga", 0.0, 0.5, 0.2148], ["Ga", 0.1667, 0.8333, 0.2148], ["Ga", 0.0, 0.0, 0.2148], ["Ga", 0.1667, 0.3333, 0.2148], ["Ga", 0.3333, 0.6667, 0.2148], ["Ga", 0.3333, 0.1667, 0.2148], ["Ga", 0.5, 0.5, 0.2148], ["Ga", 0.6667, 0.8333, 0.2148], ["Ga", 0.5, 0.0, 0.2148], ["Ga", 0.6667, 0.3333, 0.2148], ["Ga", 0.8333, 0.6667, 0.2148], ["Ga", 0.8333, 0.1667, 0.2148], ["N", 0.1667, 0.6667, 0.228], ["N", 0.3333, 1.0, 0.228], ["N", 0.1667, 0.1667, 0.228], ["N", 0.3333, 0.5, 0.228], ["N", 0.5, 0.8333, 0.228], ["N", 0.5, 0.3333, 0.228], ["N", 0.6667, 0.6667, 0.228], ["N", 0.8333, 1.0, 0.228], ["N", 0.6667, 0.1667, 0.228], ["N", 0.8333, 0.5, 0.228], ["N", 0.0, 0.8333, 0.228], ["N", 1.0, 0.3333, 0.228], ["H", 0.3333, 1.0, 0.2491], ["H", 0.1667, 0.1667, 0.2491], ["H", 0.3333, 0.5, 0.2491], ["H", 0.5, 0.8333, 0.2491], ["H", 0.6667, 0.6667, 0.2491], ["H", 0.6667, 0.1667, 0.2491], ["H", 0.8333, 0.5, 0.2491], ["H", 0.0, 0.8333, 0.2491], ["H", 1.0, 0.3333, 0.2491], ["B", 0.5272, 0.3045, 0.9112], ["O", 0.2248, 0.0017, 0.7586], ["O", 0.5002, 0.76, 0.6895], ["Si", 0.0294, 0.9295, 0.8303], ["O", 0.7452, 0.0734, 0.6174], ["O", 0.374, 0.5142, 0.9354], ["O", 0.427, 0.5454, 0.8493], ["Si", 0.4136, 0.2969, 0.7046], ["B", 0.1047, 0.4356, 0.8423], ["Si", 0.9079, 0.1584, 0.9084], ["O", 0.5545, 0.8098, 0.7694], ["B", 0.1924, 0.9782, 0.8734], ["O", 0.9207, 0.4278, 0.663], ["B", 0.8261, 0.5167, 0.8076], ["O", 0.6835, 0.4783, 0.6653], ["O", 0.7139, 0.3075, 0.9646], ["O", 0.7488, 0.1087, 0.9667], ["B", 0.531, 0.9282, 0.8397], ["B", 0.1214, 0.9358, 0.7771], ["B", 0.2283, 0.0446, 0.6275], ["B", 0.9755, 0.1982, 0.6734], ["O", 0.1204, 0.3089, 0.9628], ["O", 0.8645, 0.0165, 0.9256], ["O", 0.1667, 0.574, 0.7628], ["B", 0.2108, 0.3397, 0.77], ["B", 0.6213, 0.3419, 0.6728], ["O", 0.4821, 0.3976, 0.9158], ["O", 0.5438, 0.8877, 0.814], ["O", 0.3461, 0.1647, 0.6157], ["O", 0.208, 0.555, 0.8558], ["O", 0.6884, 0.2697, 0.6786], ["B", 0.823, 0.3017, 0.6737], ["B", 0.1005, 0.4869, 0.7405], ["B", 0.7547, 0.617, 0.6691], ["B", 0.6213, 0.8864, 0.6852], ["B", 0.4959, 0.6053, 0.8737], ["O", 0.4282, 0.6412, 0.8929], ["O", 0.8273, 0.4949, 0.8352], ["O", 0.8968, 0.4142, 0.6137], ["B", 0.9691, 0.7409, 0.7464], ["O", 0.0193, 0.7988, 0.7717], ["O", 0.6613, 0.9438, 0.6596], ["O", 0.3531, 0.4003, 0.7], ["B", 0.7015, 0.6297, 0.8995], ["B", 0.378, 0.8041, 0.6295], ["O", 0.1283, 0.2205, 0.7627], ["B", 0.97, 0.4691, 0.6371], ["B", 0.3255, 0.1112, 0.7448], ["B", 0.2027, 0.5433, 0.6243], ["O", 0.1885, 0.3838, 0.8314], ["O", 0.8579, 0.4237, 0.8782], ["O", 0.3341, 0.668, 0.6166], ["O", 0.2324, 0.6, 0.921], ["B", 0.7882, 0.7155, 0.8049], ["O", 0.5482, 0.3727, 0.7256], ["B", 0.4373, 0.1333, 0.9508], ["B", 0.7391, 0.7402, 0.6305], ["O", 0.1221, 0.8943, 0.8515], ["B", 0.0657, 0.1041, 0.8709], ["O", 0.023, 0.8495, 0.9207], ["O", 0.0039, 0.0451, 0.8462], ["O", 0.3338, 0.1353, 0.9641], ["O", 0.1731, 0.416, 0.616], ["O", 0.9582, 0.0794, 0.6616], ["O", 0.1635, 0.0699, 0.6492], ["O", 0.5169, 0.9954, 0.8934], ["B", 0.8878, 0.4373, 0.851], ["B", 0.8764, 0.9693, 0.9503], ["O", 0.024, 0.184, 0.8854], ["O", 0.1698, 0.0849, 0.8817], ["O", 0.4525, 0.4173, 0.6154], ["O", 0.6954, 0.6979, 0.9227], ["O", 0.7066, 0.7002, 0.6571], ["B", 0.4807, 0.795, 0.7933], ["O", 0.4842, 0.1849, 0.9255], ["B", 0.3847, 0.7077, 0.6735], ["O", 0.6264, 0.6247, 0.8765], ["O", 0.3466, 0.6867, 0.7956], ["O", 0.1318, 0.8067, 0.9626], ["B", 0.5694, 0.2929, 0.7446], ["O", 0.6923, 0.9454, 0.7093], ["B", 0.3472, 0.5855, 0.9155], ["O", 0.5053, 0.4508, 0.9638], ["O", 0.6231, 0.3296, 0.8908], ["O", 0.7558, 0.5824, 0.7984], ["B", 0.472, 0.3069, 0.6188], ["B", 0.9084, 0.7857, 0.7028], ["B", 0.7517, 0.7219, 0.9483], ["O", 0.477, 0.2713, 0.6763], ["O", 0.174, 0.9189, 0.6156], ["O", 0.3004, 0.4692, 0.7771], ["O", 0.1087, 0.5768, 0.6346], ["O", 0.312, 0.6963, 0.965], ["O", 0.3002, 0.1529, 0.7197], ["O", 0.9928, 0.0201, 0.965], ["B", 0.2727, 0.5796, 0.7778], ["B", 0.7537, 0.4441, 0.8887], ["O", 0.8727, 0.6019, 0.7443], ["B", 0.4539, 0.4529, 0.9388], ["O", 0.007, 0.819, 0.7229], ["O", 0.6509, 0.994, 0.8555], ["O", 0.4079, 0.9128, 0.8497], ["O", 0.1078, 0.3056, 0.6773], ["B", 0.2909, 0.5026, 0.8454], ["O", 0.074, 0.498, 0.9594], ["O", 0.8395, 0.8585, 0.7014], ["O", 0.5926, 0.3047, 0.6175], ["O", 0.7512, 0.842, 0.9614], ["O", 0.7163, 0.7718, 0.793], ["O", 0.2896, 0.569, 0.673], ["O", 0.1167, 0.992, 0.8018], ["O", 0.8031, 0.6537, 0.9622], ["O", 0.8134, 0.6987, 0.6156], ["O", 0.2956, 0.9666, 0.8865], ["O", 0.8844, 0.788, 0.8249], ["B", 0.0525, 0.3606, 0.949], ["O", 0.9916, 0.043, 0.6159], ["O", 0.5186, 0.0748, 0.9632], ["O", 0.968, 0.3008, 0.9271], ["O", 0.6995, 0.3279, 0.7529], ["O", 0.7618, 0.1299, 0.8956], ["O", 0.1812, 0.4723, 0.7214], ["O", 0.8874, 0.4703, 0.7893], ["O", 0.8719, 0.6763, 0.6853], ["B", 0.6798, 0.8129, 0.7696], ["Si", 0.2311, 0.4342, 0.6932], ["B", 0.7058, 0.9601, 0.633], ["O", 0.4336, 0.9205, 0.615], ["O", 0.7846, 0.5716, 0.8985], ["B", 0.6704, 0.1697, 0.9623], ["B", 0.6448, 0.039, 0.8817], ["B", 0.2093, 0.6059, 0.9487], ["Si", 0.8547, 0.458, 0.7563], ["B", 0.076, 0.8317, 0.9414], ["O", 0.4594, 0.1745, 0.7555], ["O", 0.8601, 0.2058, 0.6807], ["O", 0.9688, 0.3878, 0.8397], ["O", 0.3663, 0.7994, 0.6573], ["B", 0.4029, 0.954, 0.8765], ["O", 0.6932, 0.8332, 0.6192], ["B", 0.0403, 0.0643, 0.642], ["O", 0.9597, 0.4229, 0.7388], ["O", 0.767, 0.8532, 0.7473], ["B", 0.7664, 0.8886, 0.7202]]}, "structure_after_r2scan": {"lattice_angstrom": [[9.567, 5.524, 0.0], [-9.567, 5.524, 0.0], [0.0, 0.0, 48.365]], "sites_fractional": [["Ga", 0.99, 0.4922, 0.5801], ["Ga", 0.1698, 0.8451, 0.5814], ["Ga", 0.0034, 0.005, 0.5807], ["Ga", 0.1672, 0.3412, 0.5815], ["Ga", 0.3369, 0.6695, 0.5774], ["Ga", 0.3357, 0.1658, 0.5756], ["Ga", 0.4939, 0.4912, 0.5796], ["Ga", 0.6724, 0.8331, 0.5785], ["Ga", 0.4976, 0.9955, 0.5807], ["Ga", 0.6652, 0.3338, 0.5817], ["Ga", 0.8312, 0.6688, 0.5793], ["Ga", 0.8245, 0.1543, 0.5821], ["N", 0.1633, 0.6683, 0.5693], ["N", 0.336, 0.9991, 0.5652], ["N", 0.1697, 0.1738, 0.5674], ["N", 0.3335, 0.5018, 0.5661], ["N", 0.5058, 0.8338, 0.5664], ["N", 0.5014, 0.3321, 0.5645], ["N", 0.6598, 0.6613, 0.5667], ["N", 0.8356, 0.998, 0.5659], ["N", 0.6637, 0.1657, 0.5683], ["N", 0.8284, 0.501, 0.5667], ["N", 0.0001, 0.8364, 0.567], ["N", 0.9927, 0.325, 0.5677], ["Ga", 0.165, 0.6671, 0.5273], ["Ga", 0.3339, 0.9993, 0.5257], ["Ga", 0.1663, 0.1681, 0.5267], ["Ga", 0.3335, 0.4993, 0.5261], ["Ga", 0.5015, 0.8342, 0.5261], ["Ga", 0.5013, 0.3338, 0.5255], ["Ga", 0.6653, 0.6656, 0.5264], ["Ga", 0.8341, 0.0005, 0.5263], ["Ga", 0.6664, 0.1671, 0.5275], ["Ga", 0.8317, 0.4997, 0.5266], ["Ga", 0.0001, 0.8342, 0.5268], ["Ga", 0.9985, 0.3311, 0.5272], ["N", 0.0, 0.5, 0.5132], ["N", 0.1667, 0.8333, 0.5132], ["N", 0.0, 0.0, 0.5132], ["N", 0.1667, 0.3333, 0.5132], ["N", 0.3333, 0.6667, 0.5132], ["N", 0.3333, 0.1667, 0.5132], ["N", 0.5, 0.5, 0.5132], ["N", 0.6667, 0.8333, 0.5132], ["N", 0.5, 0.0, 0.5132], ["N", 0.6667, 0.3333, 0.5132], ["N", 0.8333, 0.6667, 0.5132], ["N", 0.8333, 0.1667, 0.5132], ["Ga", 0.0, 0.5, 0.4727], ["Ga", 0.1667, 0.8333, 0.4727], ["Ga", 0.0, 0.0, 0.4727], ["Ga", 0.1667, 0.3333, 0.4727], ["Ga", 0.3333, 0.6667, 0.4727], ["Ga", 0.3333, 0.1667, 0.4727], ["Ga", 0.5, 0.5, 0.4727], ["Ga", 0.6667, 0.8333, 0.4727], ["Ga", 0.5, 0.0, 0.4727], ["Ga", 0.6667, 0.3333, 0.4727], ["Ga", 0.8333, 0.6667, 0.4727], ["Ga", 0.8333, 0.1667, 0.4727], ["N", 0.1667, 0.6667, 0.4595], ["N", 0.3333, 1.0, 0.4595], ["N", 0.1667, 0.1667, 0.4595], ["N", 0.3333, 0.5, 0.4595], ["N", 0.5, 0.8333, 0.4595], ["N", 0.5, 0.3333, 0.4595], ["N", 0.6667, 0.6667, 0.4595], ["N", 0.8333, 1.0, 0.4595], ["N", 0.6667, 0.1667, 0.4595], ["N", 0.8333, 0.5, 0.4595], ["N", 0.0, 0.8333, 0.4595], ["N", 1.0, 0.3333, 0.4595], ["Ga", 0.1667, 0.6667, 0.419], ["Ga", 0.3333, 1.0, 0.419], ["Ga", 0.1667, 0.1667, 0.419], ["Ga", 0.3333, 0.5, 0.419], ["Ga", 0.5, 0.8333, 0.419], ["Ga", 0.5, 0.3333, 0.419], ["Ga", 0.6667, 0.6667, 0.419], ["Ga", 0.8333, 1.0, 0.419], ["Ga", 0.6667, 0.1667, 0.419], ["Ga", 0.8333, 0.5, 0.419], ["Ga", 0.0, 0.8333, 0.419], ["Ga", 1.0, 0.3333, 0.419], ["N", 0.0, 0.5, 0.4058], ["N", 0.1667, 0.8333, 0.4058], ["N", 0.0, 0.0, 0.4058], ["N", 0.1667, 0.3333, 0.4058], ["N", 0.3333, 0.6667, 0.4058], ["N", 0.3333, 0.1667, 0.4058], ["N", 0.5, 0.5, 0.4058], ["N", 0.6667, 0.8333, 0.4058], ["N", 0.5, 0.0, 0.4058], ["N", 0.6667, 0.3333, 0.4058], ["N", 0.8333, 0.6667, 0.4058], ["N", 0.8333, 0.1667, 0.4058], ["Ga", 0.0, 0.5, 0.3653], ["Ga", 0.1667, 0.8333, 0.3653], ["Ga", 0.0, 0.0, 0.3653], ["Ga", 0.1667, 0.3333, 0.3653], ["Ga", 0.3333, 0.6667, 0.3653], ["Ga", 0.3333, 0.1667, 0.3653], ["Ga", 0.5, 0.5, 0.3653], ["Ga", 0.6667, 0.8333, 0.3653], ["Ga", 0.5, 0.0, 0.3653], ["Ga", 0.6667, 0.3333, 0.3653], ["Ga", 0.8333, 0.6667, 0.3653], ["Ga", 0.8333, 0.1667, 0.3653], ["N", 0.1667, 0.6667, 0.3521], ["N", 0.3333, 1.0, 0.3521], ["N", 0.1667, 0.1667, 0.3521], ["N", 0.3333, 0.5, 0.3521], ["N", 0.5, 0.8333, 0.3521], ["N", 0.5, 0.3333, 0.3521], ["N", 0.6667, 0.6667, 0.3521], ["N", 0.8333, 1.0, 0.3521], ["N", 0.6667, 0.1667, 0.3521], ["N", 0.8333, 0.5, 0.3521], ["N", 0.0, 0.8333, 0.3521], ["N", 1.0, 0.3333, 0.3521], ["H", 0.3333, 1.0, 0.331], ["H", 0.1667, 0.1667, 0.331], ["H", 0.3333, 0.5, 0.331], ["H", 0.5, 0.8333, 0.331], ["H", 0.6667, 0.6667, 0.331], ["H", 0.6667, 0.1667, 0.331], ["H", 0.8333, 0.5, 0.331], ["H", 0.0, 0.8333, 0.331], ["H", 1.0, 0.3333, 0.331], ["Ga", 0.0083, 0.5007, 0.9991], ["Ga", 0.1631, 0.8316, 0.0002], ["Ga", 0.0019, 0.0032, 0.001], ["Ga", 0.1652, 0.3309, 0.0002], ["Ga", 0.3345, 0.6695, 0.0013], ["Ga", 0.3357, 0.1649, 0.0005], ["Ga", 0.4983, 0.4964, 0.9997], ["Ga", 0.6765, 0.8366, 0.9998], ["Ga", 0.5003, 0.0036, 0.0015], ["Ga", 0.6718, 0.3367, 0.0004], ["Ga", 0.8328, 0.6685, 0.9992], ["Ga", 0.8282, 0.1637, 0.0022], ["N", 0.1657, 0.6673, 0.0138], ["N", 0.3305, 0.9946, 0.0137], ["N", 0.1711, 0.1681, 0.0134], ["N", 0.3326, 0.4998, 0.0128], ["N", 0.5072, 0.8374, 0.0117], ["N", 0.503, 0.3326, 0.0135], ["N", 0.6642, 0.6653, 0.0131], ["N", 0.8347, 0.0014, 0.0146], ["N", 0.6641, 0.1678, 0.0158], ["N", 0.8411, 0.5048, 0.0116], ["N", 0.9985, 0.8341, 0.0133], ["N", 0.9973, 0.3321, 0.0133], ["Ga", 0.1658, 0.6666, 0.0538], ["Ga", 0.3327, 0.9991, 0.0539], ["Ga", 0.1674, 0.1669, 0.0536], ["Ga", 0.3335, 0.4996, 0.0534], ["Ga", 0.5019, 0.8345, 0.0533], ["Ga", 0.5007, 0.3331, 0.0536], ["Ga", 0.6662, 0.6664, 0.0534], ["Ga", 0.8333, 1.0, 0.0543], ["Ga", 0.6662, 0.1671, 0.0548], ["Ga", 0.8348, 0.5009, 0.0529], ["Ga", 0.9996, 0.8333, 0.0535], ["Ga", 0.9995, 0.3335, 0.0537], ["N", 0.0, 0.5, 0.0669], ["N", 0.1667, 0.8333, 0.0669], ["N", 0.0, 0.0, 0.0669], ["N", 0.1667, 0.3333, 0.0669], ["N", 0.3333, 0.6667, 0.0669], ["N", 0.3333, 0.1667, 0.0669], ["N", 0.5, 0.5, 0.0669], ["N", 0.6667, 0.8333, 0.0669], ["N", 0.5, 0.0, 0.0669], ["N", 0.6667, 0.3333, 0.0669], ["N", 0.8333, 0.6667, 0.0669], ["N", 0.8333, 0.1667, 0.0669], ["Ga", 0.0, 0.5, 0.1074], ["Ga", 0.1667, 0.8333, 0.1074], ["Ga", 0.0, 0.0, 0.1074], ["Ga", 0.1667, 0.3333, 0.1074], ["Ga", 0.3333, 0.6667, 0.1074], ["Ga", 0.3333, 0.1667, 0.1074], ["Ga", 0.5, 0.5, 0.1074], ["Ga", 0.6667, 0.8333, 0.1074], ["Ga", 0.5, 0.0, 0.1074], ["Ga", 0.6667, 0.3333, 0.1074], ["Ga", 0.8333, 0.6667, 0.1074], ["Ga", 0.8333, 0.1667, 0.1074], ["N", 0.1667, 0.6667, 0.1206], ["N", 0.3333, 1.0, 0.1206], ["N", 0.1667, 0.1667, 0.1206], ["N", 0.3333, 0.5, 0.1206], ["N", 0.5, 0.8333, 0.1206], ["N", 0.5, 0.3333, 0.1206], ["N", 0.6667, 0.6667, 0.1206], ["N", 0.8333, 1.0, 0.1206], ["N", 0.6667, 0.1667, 0.1206], ["N", 0.8333, 0.5, 0.1206], ["N", 0.0, 0.8333, 0.1206], ["N", 1.0, 0.3333, 0.1206], ["Ga", 0.1667, 0.6667, 0.1611], ["Ga", 0.3333, 1.0, 0.1611], ["Ga", 0.1667, 0.1667, 0.1611], ["Ga", 0.3333, 0.5, 0.1611], ["Ga", 0.5, 0.8333, 0.1611], ["Ga", 0.5, 0.3333, 0.1611], ["Ga", 0.6667, 0.6667, 0.1611], ["Ga", 0.8333, 1.0, 0.1611], ["Ga", 0.6667, 0.1667, 0.1611], ["Ga", 0.8333, 0.5, 0.1611], ["Ga", 0.0, 0.8333, 0.1611], ["Ga", 1.0, 0.3333, 0.1611], ["N", 0.0, 0.5, 0.1743], ["N", 0.1667, 0.8333, 0.1743], ["N", 0.0, 0.0, 0.1743], ["N", 0.1667, 0.3333, 0.1743], ["N", 0.3333, 0.6667, 0.1743], ["N", 0.3333, 0.1667, 0.1743], ["N", 0.5, 0.5, 0.1743], ["N", 0.6667, 0.8333, 0.1743], ["N", 0.5, 0.0, 0.1743], ["N", 0.6667, 0.3333, 0.1743], ["N", 0.8333, 0.6667, 0.1743], ["N", 0.8333, 0.1667, 0.1743], ["Ga", 0.0, 0.5, 0.2148], ["Ga", 0.1667, 0.8333, 0.2148], ["Ga", 0.0, 0.0, 0.2148], ["Ga", 0.1667, 0.3333, 0.2148], ["Ga", 0.3333, 0.6667, 0.2148], ["Ga", 0.3333, 0.1667, 0.2148], ["Ga", 0.5, 0.5, 0.2148], ["Ga", 0.6667, 0.8333, 0.2148], ["Ga", 0.5, 0.0, 0.2148], ["Ga", 0.6667, 0.3333, 0.2148], ["Ga", 0.8333, 0.6667, 0.2148], ["Ga", 0.8333, 0.1667, 0.2148], ["N", 0.1667, 0.6667, 0.228], ["N", 0.3333, 1.0, 0.228], ["N", 0.1667, 0.1667, 0.228], ["N", 0.3333, 0.5, 0.228], ["N", 0.5, 0.8333, 0.228], ["N", 0.5, 0.3333, 0.228], ["N", 0.6667, 0.6667, 0.228], ["N", 0.8333, 1.0, 0.228], ["N", 0.6667, 0.1667, 0.228], ["N", 0.8333, 0.5, 0.228], ["N", 0.0, 0.8333, 0.228], ["N", 1.0, 0.3333, 0.228], ["H", 0.3333, 1.0, 0.2491], ["H", 0.1667, 0.1667, 0.2491], ["H", 0.3333, 0.5, 0.2491], ["H", 0.5, 0.8333, 0.2491], ["H", 0.6667, 0.6667, 0.2491], ["H", 0.6667, 0.1667, 0.2491], ["H", 0.8333, 0.5, 0.2491], ["H", 0.0, 0.8333, 0.2491], ["H", 1.0, 0.3333, 0.2491], ["B", 0.544, 0.3027, 0.9121], ["O", 0.2387, 0.0053, 0.7613], ["O", 0.5312, 0.7848, 0.6918], ["Si", 0.0508, 0.925, 0.8334], ["O", 0.7402, 0.0702, 0.6157], ["O", 0.3619, 0.492, 0.9312], ["O", 0.4216, 0.523, 0.8506], ["Si", 0.4042, 0.2921, 0.706], ["B", 0.1097, 0.4459, 0.8415], ["Si", 0.9412, 0.1632, 0.9075], ["O", 0.6106, 0.8485, 0.7639], ["B", 0.2366, 0.9697, 0.8719], ["O", 0.91, 0.4537, 0.6632], ["B", 0.8011, 0.5133, 0.8085], ["O", 0.6669, 0.4928, 0.6673], ["O", 0.707, 0.3083, 0.964], ["O", 0.7582, 0.1204, 0.9663], ["B", 0.5931, 0.0081, 0.8283], ["B", 0.137, 0.9327, 0.7796], ["B", 0.2316, 0.05, 0.6275], ["B", 0.9806, 0.2324, 0.6732], ["O", 0.1263, 0.3081, 0.9636], ["O", 0.8546, 0.0198, 0.9254], ["O", 0.1847, 0.5867, 0.7704], ["B", 0.3268, 0.4262, 0.7733], ["B", 0.6116, 0.3556, 0.6742], ["O", 0.4988, 0.3951, 0.9168], ["O", 0.6058, 0.9774, 0.8017], ["O", 0.3531, 0.1662, 0.6156], ["O", 0.1826, 0.464, 0.8662], ["O", 0.683, 0.2874, 0.6793], ["B", 0.8167, 0.3234, 0.6727], ["B", 0.1191, 0.4935, 0.7492], ["B", 0.761, 0.6278, 0.672], ["B", 0.656, 0.9028, 0.6854], ["B", 0.4947, 0.5944, 0.8741], ["O", 0.4316, 0.6419, 0.8919], ["O", 0.8102, 0.4992, 0.8364], ["O", 0.914, 0.4365, 0.6146], ["B", 0.9926, 0.7334, 0.7485], ["O", 0.039, 0.7945, 0.7739], ["O", 0.6863, 0.9537, 0.6592], ["O", 0.3366, 0.3891, 0.7026], ["B", 0.7047, 0.6313, 0.8999], ["B", 0.3865, 0.8043, 0.6305], ["O", 0.2745, 0.3013, 0.7688], ["B", 0.9796, 0.4873, 0.6388], ["B", 0.3346, 0.107, 0.7453], ["B", 0.2093, 0.5441, 0.6257], ["O", 0.2077, 0.4455, 0.8227], ["O", 0.8815, 0.4486, 0.8777], ["O", 0.3405, 0.6673, 0.6177], ["O", 0.2387, 0.6046, 0.9207], ["B", 0.8093, 0.7376, 0.8058], ["O", 0.5439, 0.3688, 0.7258], ["B", 0.4417, 0.1305, 0.9499], ["B", 0.7535, 0.7481, 0.6312], ["O", 0.1476, 0.8825, 0.852], ["B", 0.1108, 0.0948, 0.8762], ["O", 0.0414, 0.8589, 0.9194], ["O", 0.0359, 0.0402, 0.8522], ["O", 0.3433, 0.1422, 0.9633], ["O", 0.1749, 0.4176, 0.6163], ["O", 0.9885, 0.1258, 0.6615], ["O", 0.17, 0.0813, 0.6489], ["O", 0.5846, 0.0232, 0.8846], ["B", 0.8965, 0.4639, 0.8501], ["B", 0.8684, 0.9718, 0.9499], ["O", 0.0775, 0.1691, 0.8941], ["O", 0.2244, 0.0799, 0.882], ["O", 0.4501, 0.4176, 0.6152], ["O", 0.6956, 0.7022, 0.9223], ["O", 0.7374, 0.7266, 0.6588], ["B", 0.5361, 0.8666, 0.7845], ["O", 0.4877, 0.1743, 0.9241], ["B", 0.4109, 0.7265, 0.677], ["O", 0.6262, 0.6165, 0.8767], ["O", 0.3952, 0.776, 0.7867], ["O", 0.1391, 0.8099, 0.9624], ["B", 0.5773, 0.2853, 0.7413], ["O", 0.7443, 0.9643, 0.7073], ["B", 0.3454, 0.5796, 0.9137], ["O", 0.5096, 0.4684, 0.9633], ["O", 0.6507, 0.3334, 0.8939], ["O", 0.7559, 0.6005, 0.7986], ["B", 0.4754, 0.3112, 0.6191], ["B", 0.9398, 0.7895, 0.7045], ["B", 0.7497, 0.7262, 0.9482], ["O", 0.467, 0.2778, 0.6765], ["O", 0.1726, 0.924, 0.6156], ["O", 0.3868, 0.5619, 0.777], ["O", 0.1232, 0.5791, 0.6391], ["O", 0.3212, 0.6922, 0.9647], ["O", 0.2984, 0.1445, 0.7208], ["O", 0.9862, 0.0176, 0.9641], ["B", 0.3213, 0.642, 0.7778], ["B", 0.7734, 0.456, 0.8901], ["O", 0.8956, 0.5954, 0.7467], ["B", 0.4555, 0.4496, 0.9377], ["O", 0.0349, 0.8089, 0.7246], ["O", 0.7144, 0.0903, 0.8426], ["O", 0.4664, 0.9582, 0.8412], ["O", 0.096, 0.3479, 0.6827], ["B", 0.2851, 0.4787, 0.8472], ["O", 0.0814, 0.4978, 0.9591], ["O", 0.9061, 0.8915, 0.7003], ["O", 0.5989, 0.3149, 0.6175], ["O", 0.7435, 0.844, 0.9611], ["O", 0.7673, 0.818, 0.7922], ["O", 0.3109, 0.5918, 0.6804], ["O", 0.1296, 0.9891, 0.8042], ["O", 0.8094, 0.6652, 0.9618], ["O", 0.815, 0.6937, 0.616], ["O", 0.3453, 0.9561, 0.882], ["O", 0.8991, 0.7918, 0.8278], ["B", 0.0635, 0.362, 0.9487], ["O", 0.9976, 0.0598, 0.6162], ["O", 0.5214, 0.0717, 0.963], ["O", 0.9884, 0.3052, 0.9257], ["O", 0.7127, 0.3216, 0.7451], ["O", 0.834, 0.1578, 0.8846], ["O", 0.2022, 0.4899, 0.7289], ["O", 0.8322, 0.4365, 0.7912], ["O", 0.8699, 0.6675, 0.6899], ["B", 0.7332, 0.8487, 0.7671], ["Si", 0.2351, 0.4517, 0.6988], ["B", 0.7164, 0.9641, 0.6322], ["O", 0.426, 0.9152, 0.6146], ["O", 0.7933, 0.5802, 0.8997], ["B", 0.6725, 0.1726, 0.962], ["B", 0.7109, 0.09, 0.8711], ["B", 0.2165, 0.6063, 0.9483], ["Si", 0.8547, 0.443, 0.7581], ["B", 0.0883, 0.8375, 0.9406], ["O", 0.4739, 0.1632, 0.7524], ["O", 0.8534, 0.2238, 0.6756], ["O", 0.993, 0.4462, 0.8354], ["O", 0.3924, 0.809, 0.6582], ["B", 0.4634, 0.9769, 0.8695], ["O", 0.7049, 0.8371, 0.619], ["B", 0.0534, 0.0895, 0.642], ["O", 0.9781, 0.4126, 0.7487], ["O", 0.823, 0.878, 0.7454], ["B", 0.8239, 0.914, 0.7181]]}, "definitions": "The barrier for holes is the channel's valence edge less the insulator's, and that for electrons is the insulator's conduction edge less the channel's. By our own rule, the glass's valence edge passes over one filled level for every 20 anions, which in oxides usually puts it 0.2 to 0.7 eV under the highest, and with nitrogen can put it further. Its conduction edge passes over up to as many empty levels that are spread over fewer than ten atoms.", "run_times": ["r²SCAN and HSE06 on the channel's crystal (4 atoms): 11 s on 16 vCPUs (Intel Xeon).", "melt, quench and vibrations of the glass with PET-MAD, 6 runs (130 atoms): 2,673 to 3,858 s each on 4 vCPUs (AMD EPYC).", "r²SCAN relaxation of the glass in the DFT code, 6 runs (130 atoms): 301 to 851 s each on 16 vCPUs (AMD EPYC).", "levels of the glass in the DFT code, once with HSE06 and twice with dielectric-dependent PBE0, 6 runs (130 atoms): 257 to 444 s each on 16 vCPUs (AMD EPYC).", "melt and quench of the insulator on the channel with PET-MAD, 10 runs (312 atoms): 668 to 2,491 s each on 16 vCPUs (AMD EPYC, Intel Xeon).", "r²SCAN relaxation of the stack in the DFT code, 10 runs (402 atoms): 448 to 689 s each on 16 vCPUs (AMD EPYC, Intel Xeon)."]}